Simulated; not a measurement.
{"material": "amorphous Al₃₆Na₃₁Si₁₇Zr₁₆ oxide", "nominal_atomic_percent": {"Al": 15.29, "Na": 13.16, "O": 57.54, "Si": 7.22, "Zr": 6.79}, "how_its_cells_were_made": "The learned potential PET-MAD-S 1.6 cooled 6 melts of about 98 atoms (starting temperature 3300 to 3700 K) at 73 to 82 K/ps, with its pressure corrected to DFT's, to 45% of their starting temperature, and then to 300 K in a few ps. VASP, in r²SCAN+rVV10 without spin, then relaxed each glass's atoms and volume at 0 K. Springs kept the hot anions from pairing. So fast a quench leaves more disorder than a real glass has, and the composition may really crystallise or unmix.", "cells": 6, "density": {"method": "The volume that VASP's r²SCAN+rVV10 gave after the learned potential's quench.", "known_error": "It was 4% from the measured density (root mean square) in 45 oxide glasses and dense films.", "g_per_cm3": 3.09}, "thermal_conductivity": {"method": "Calculated by the harmonic theory of Allen and Feldman, in r²SCAN+rVV10 without spin, by our plane-wave PAW DFT code. That relaxed each cell's atoms again at its volume, to 0.003 eV/Å, and found its force constants by perturbation theory, at 500 eV and Γ. They were interpolated to 4×4×4 wavevectors, with the long-ranged forces of the Born charges. A mode's diffusivity sums its couplings to the others by the heat flux, and we gave that sum's delta function a Gaussian's standard deviation of 1.2 meV, which is four spacings of the lower half of the modes. The modes have Bose–Einstein statistics, and the structure is frozen at every temperature. Anharmonicity, the long free paths of sound waves, any electrons' heat and a film's interfaces are left out.", "known_error": "It usually reads low, and it failed its check on films. For about 55 bulk oxide glasses at room temperature, it gave a median 0.8 of the measured value, and 0.65 to 1.1 for eight in ten. About a quarter of those were measured as diffusivities, which we multiplied by our own heat capacities. For 19 oxide and nitride films the median was 0.8 too, but that range was 0.5 to 1.6, and it predicted the changes between one laboratory's films no better than assuming none. In–Zn and In–Ga–Zn oxides read 0.45 to 0.75, and no oxide of Hf or Zr could be checked. Other temperatures are nearly unchecked, and the cold values can be much lower still, as Si₃N₄'s was at 100 K.", "numerical_tests": "In tests on three to fourteen oxide cells each, other k-points, a higher cutoff or HSE06 moved the value at 300 K by under 2%. Twice the atoms moved Al₂O₃'s by 2%, and SiO₂'s by −1 ± 8%. VASP's force constants, with our own sum, agreed within 3% in two cells.", "cautions": ["Some of these results are doubtful; see the notes after them."], "at_300_k_w_per_m_k": 0.864, "its_standard_error_over_the_cells": 0.02, "by_cell_at_300_k_w_per_m_k": {"1": 0.802, "2": 0.865, "3": 0.907, "4": 0.887, "5": 0.84, "6": 0.881}, "thermal_diffusivity_at_300_k_mm2_per_s": 0.395, "by_temperature_w_per_m_k": {"100 K": 0.453, "150 K": 0.619, "200 K": 0.73, "250 K": 0.808, "300 K": 0.864, "400 K": 0.936, "500 K": 0.979, "600 K": 1.0}, "notes_on_the_results": {"cautions": ["In cell 2, some interpolated modes away from Γ are imaginary, and are left out."]}}, "minimum_thermal_conductivity": {"method": "Cahill and Pohl's formula, for comparison, with the speeds of sound from Voigt's averages of VASP's r²SCAN+rVV10 elastic constants. For those a learned potential proposed how the ions follow a strain.", "known_error": "For about 75 oxides and nitrides, the value at 300 K was a median 1.0 times the measured one, and 0.7 to 1.6 for eight in ten. Such cells' Young's moduli average about a fifth under the measured ones, so the speeds are probably a tenth low.", "longitudinal_and_transverse_speeds_km_per_s": [5.76, 3.2], "at_300_k_w_per_m_k": 1.0, "at_high_temperature_w_per_m_k": 1.2}, "thermodynamics": {"method": "Our harmonic sums over the same r²SCAN+rVV10 modes of our DFT code, at constant volume.", "known_error": "They weren't checked against measurements. They leave out anharmonicity, expansion, the glass transition and the configurational entropy.", "heat_capacity_j_per_g_k": {"100 K": 0.289, "150 K": 0.434, "200 K": 0.549, "250 K": 0.638, "300 K": 0.709, "400 K": 0.806, "500 K": 0.867, "600 K": 0.905}, "vibrational_entropy_at_300_k_j_per_k_and_mole_of_atoms": 17.9, "zero_point_energy_mev_per_atom": 80.2}, "vibrations": {"method": "Our sums over the same harmonic r²SCAN+rVV10 modes and Allen–Feldman diffusivities of our DFT code, with the cells pooled. A participation ratio is 1 where all atoms share a mode's energy equally.", "known_error": "They weren't checked against measurements. In four cells of various glasses, VASP's wavenumbers agreed within about 5 cm⁻¹ (root mean square). So small a cell describes the lowest band poorly, and overstates a localised mode's participation ratio.", "columns": ["per cent of the modes", "their mean diffusivity in mm²/s", "per cent of the conductivity at 300 K", "their mean participation ratio at Γ", "per cent of the infrared intensity at Γ, by the Born charges of every cell"], "by_wavenumber_per_cm": {"0 to 100": [7.4, 0.678, 18.1, 0.25, 1.0], "100 to 200": [17.8, 0.497, 30.7, 0.34, 3.2], "200 to 300": [16.4, 0.425, 22.4, 0.42, 5.4], "300 to 400": [12.7, 0.342, 12.6, 0.43, 8.4], "400 to 500": [10.5, 0.253, 6.6, 0.36, 11.9], "500 to 600": [8.0, 0.214, 3.6, 0.28, 10.4], "600 to 700": [7.2, 0.208, 2.6, 0.24, 12.6], "700 to 800": [5.9, 0.171, 1.4, 0.17, 12.9], "800 to 900": [5.2, 0.16, 0.9, 0.11, 14.1], "900 to 1000": [5.2, 0.171, 0.7, 0.11, 11.6], "1000 to 1100": [3.2, 0.175, 0.4, 0.08, 7.8], "1100 to 1200": [0.5, 0.098, 0.0, 0.05, 0.9]}}, "dielectric_response": {"method": "Perturbation theory in r²SCAN+rVV10 by our DFT code, on a shifted 2×2×2 mesh, with the ions' part from the harmonic modes at Γ. One soft mode can dominate that part in a cell, so these are medians over every cell.", "known_error": "These weren't themselves checked against measurements. In 356 oxide cells both constants were a median 2% above those of a method in VASP, whose static constant erred by about 25% against measured oxides. That one was 1.6 to 1.8 times too high for five of nine films with much La or Zr, and only 0.4 to 0.6 of the four highest measured constants, those of Nb₂O₅, SrTa₂O₆, LaLuO₃ and a bismuth borate.", "electronic_dielectric_constant": 2.71, "static_dielectric_constant": 9.17, "mean_born_charges_e": {"Al": 2.64, "Na": 1.1, "O": -1.84, "Si": 3.06, "Zr": 4.29}}, "run_times": ["r²SCAN+rVV10 relaxation, perturbation theory with a field and Allen–Feldman sums in our DFT code, 6 runs (96 to 99 atoms): 394 to 475 s each on 16 vCPUs (AMD EPYC)."]}